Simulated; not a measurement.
{"formula": "CdAsBr", "space_group": "P2_1/m", "property": "electric field gradients and quadrupole couplings", "method": {"name": "r²SCAN+rVV10", "program": "dft", "known_error": "In our tests on 74 crystals, 83 quadrupole couplings of various elements lay typically 10% from the measured ones, and within 25% four times in five, though small ones can be far off."}, "notes": ["The gradients are for atoms at rest. Vzz is the tensor's principal value of largest size. A coupling is the size of eQVzz/h, for the isotope's tabulated quadrupole moment Q (Stone, IAEA, INDC(NDS)-0833, 2021)."], "caution": "The crystal's structure or ground state is in some doubt; see the notes after the results.", "values": {"sites": {"Cd": {"Vzz_1e21_V_per_m2": -12.7, "asymmetry": 0.02}, "As": {"Vzz_1e21_V_per_m2": -22.4, "asymmetry": 0.56, "isotope": "75As", "quadrupole_coupling_size_MHz": 169, "highest_NQR_line_MHz": 88.6}, "Br": {"Vzz_1e21_V_per_m2": -19.9, "asymmetry": 0.28, "Vzz_axis": "at 90° to its shortest bond (to Cd)", "isotope": "79Br", "quadrupole_coupling_size_MHz": 148, "highest_NQR_line_MHz": 75.0}}}, "structure": {"cell": {"a": 4.526, "b": 3.807, "c": 10.058, "beta": 96.88}, "sites": [["Cd", "2e", -0.0078, 0.25, 0.2178], ["As", "2e", 0.4745, 0.25, 0.0772], ["Br", "2e", 0.7682, 0.25, 0.6229]], "relaxed_in": "r²SCAN+rVV10", "starting_structure": "a calculated one from the Alexandria database"}, "ground_state": {"method": "r²SCAN+rVV10", "program": "dft", "energy_above_hull_meV_per_atom": 85, "magnetic_order": "none"}, "notes_on_the_results": {"notes": ["By Löwdin's projections, Br's p orbital along the axis of Vzz holds 1.96 electrons, and the two across it 1.82 each on average. These counts move charge from anions to cations, so they compare only between sites with like neighbours, and to about 0.03 electron. In our tests an imbalance of under 0.2 electron followed the gradient poorly.", "The remaining notes are on the crystal's structure and ground state.", "The crystal's relaxation moved far from the starting structure.", "In r²SCAN+rVV10, a gap as narrow as this crystal's is often half the real one, or less."]}, "run_times": {"this_property": ["r²SCAN+rVV10 single point with electric field gradients (6 atoms, 210 k-points): 26 s on 4 vCPUs (Intel Xeon).", "r²SCAN+rVV10 single point (6 atoms, 210 k-points): 25 s on 4 vCPUs (Intel Xeon).", "Together these used 3.4 vCPU-minutes."]}}